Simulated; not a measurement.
{"formula": "Sc4MgRu2Ga", "space_group": "R-3m", "property": "plasma frequency and Fermi velocity", "method": {"name": "r²SCAN", "program": "The DFT code and BoltzTraP2 26.3.1", "known_error": "In our tests on 28 metals, its plasma frequencies missed the measured ones by 13% in the median and were mostly too high, most of all in the magnets Fe and FeSn, at 1.7 and 2.6 times the measured."}, "notes": ["BoltzTraP2 interpolated the bands from 396 irreducible k-points. The sums over the Fermi surface are at 300 K, without spin–orbit coupling. The plasma frequency is Drude's, unscreened. All electrons are taken to have one mean free path λ, which isn't calculated. Correlations that make electrons heavier are left out."], "values": {"plasma_frequency_eV": 2.92, "rms_fermi_velocity_1e5_m_per_s": 3.6, "resistivity_times_mean_free_path_1e-16_ohm_m2": 22.4, "lowest_plasma_frequency_eV": 2.73, "highest_plasma_frequency_eV": 3.01, "resistivity_times_mean_free_path_along_best_axis_1e-16_ohm_m2": 21.2, "resistivity_times_mean_free_path_along_worst_axis_1e-16_ohm_m2": 25.3}, "structure": {"cell": {"a": 4.654, "c": 22.995}, "sites": [["Sc", "6c", 0, 0, 0.126], ["Sc", "6c", 0, 0, 0.3769], ["Mg", "3a", 0, 0, 0], ["Ru", "6c", 0, 0, 0.25], ["Ga", "3b", 0, 0, 0.5]], "relaxed_in": "r²SCAN", "starting_structure": "a calculated one from the Alexandria database"}, "ground_state": {"method": "r²SCAN", "program": "dft", "energy_above_hull_meV_per_atom": 86, "magnetic_order": "none"}, "notes_on_the_results": {"notes": ["The plasma frequency is 3.01 eV in the ab plane and 2.73 along c, with a root mean square of 2.92. On their own k-mesh, these sums have 0.45 states per eV and atom at the Fermi level.", "The resistivity times λ is 21.2 × 10⁻¹⁶ Ω m² in the ab plane and 25.3 along c, with a harmonic mean of 22.4."]}, "run_times": {"this_property": ["r²SCAN single point with band energies, 2 runs (8 atoms, 338 k-points): 14 s (bands at 58 k-points) and 23 s (bands at 144 k-points) on 4 vCPUs (AMD EPYC).", "r²SCAN single point with band energies, 3 runs (8 atoms, 338 k-points): from 11 s (bands at 396 k-points) to 14 s (bands at 320 k-points) on 16 vCPUs (AMD EPYC), summing to 38 s.", "BoltzTraP2, band interpolation and Boltzmann transport, 3 runs (8 atoms, 4 bands): from 4 s (58 irreducible k-points) to 5 s (396 irreducible k-points) on 4 vCPUs (AMD EPYC), summing to 13 s.", "Together these used 13 vCPU-minutes."]}}